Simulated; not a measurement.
{"formula": "WMo", "space_group": "Cm", "property": "optical response and colour of a metal", "method": {"name": "r²SCAN", "program": "dft", "known_error": "In our tests on 21 metals, its reflectance near 633 nm missed the measured one by 4 percentage points in the median, but by 19 to 28 in copper, TiN and AuAl₂, and in an earlier test by 38 in VN."}, "notes": ["The spectrum is that of independent particles, without local fields or spin–orbit coupling. The free electrons' damping isn't calculated, but taken as 0.1 eV. The transitions between bands are smeared by 0.1 eV, and their lifetimes, which would smooth peaks and dips, are left out.", "A reflectance is a flat surface's at normal incidence, and the colour is that of its mirror reflection in daylight. They and ε are means over polarisations. The film is free-standing and has that mean ε, and the sunlight is AM1.5G. The sphere is far smaller than the wavelength, and a value for a range is a mean over photon energy.", "The lowest plasmon is taken as the first energy at which ε₁ rises through zero with an ε₂ under 2, or under 5 if that zero is sharp. The strongest peak of energy loss can lie far higher. Over 8 eV ε₁ often grazes zero, so the plasmon can be many eV wide, and another zero could have counted. Its energy hasn't been tested against measurement."], "values": {"unscreened_plasma_energy_of_free_electrons_eV": 7.6, "polarisation_of_plasmon_and_onset": "none, as they are those of the mean ε", "lowest_plasmon_eV": 10.72, "interband_onset_eV": null, "reflectance_percent": {"450 nm": 56, "550 nm": 57, "633 nm": 58, "650 nm": 58}, "permittivity_at_633_nm": {"ε1": 3.8, "ε2": 30}, "interband_ε2": {"0.5 eV": 21, "0.75 eV": 24, "1 eV": 21, "1.25 eV": 18, "1.5 eV": 20, "2 eV": 28, "3 eV": 25, "5 eV": 26}, "colour_CIELAB": {"L*": 80, "a*": 1, "b*": 1, "C*": 1}, "sunlight_absorbed_by_an_opaque_piece_percent": 36, "daylight_through_a_10_nm_film_percent": 16, "width_of_hyperbolic_range_eV": 0.0, "absorption_of_a_small_sphere_in_water_um2_per_um3": {"400 to 700 nm": 9.4, "700 to 1350 nm": 5.1}, "mean_interband_ε2_from_800_to_2500_nm": 20}, "structure": {"cell": {"a": 9.995, "b": 3.159, "c": 6.32, "beta": 108.43}, "sites": [["W", "2a", 0, 0, 0], ["W", "2a", 0.0006, 0, 0.4995], ["W", "2a", 0.3333, 0, 0.6663], ["Mo", "2a", 0.3335, 0, 0.1664], ["Mo", "2a", 0.6672, 0, 0.333], ["Mo", "2a", 0.6667, 0, 0.8332]], "relaxed_in": "r²SCAN", "starting_structure": "a calculated one from the Alexandria database"}, "ground_state": {"method": "r²SCAN", "program": "dft", "energy_above_hull_meV_per_atom": 11, "magnetic_order": "none"}, "notes_on_the_results": {"notes": ["The mean ε₁ first rises through zero at 1.49 eV, but with an ε₂ of 21 that is too damped to count as a plasmon. The lowest zero that is sharp, or has little loss, is the plasmon at 10.72 eV.", "Up to 8 eV, the mean ε₂ of the transitions between bands has local peaks of 29 at 2.0 eV and 26 at 5.0 eV. It is already over 1 at 0.3 eV, the lowest energy that is looked at, so no onset is given. A clear window, in which it stays under 1 just above the plasmon, is looked for only where the plasmon lies under 5 eV.", "Between 0.5 and 5 eV, a small sphere of it in water absorbs with its most prominent peak at 1.44 eV, where its cross-section for each volume is 7.5 μm² per μm³ and ε is −2.3 + 20i. By 5 eV that cross-section has risen further, to 21. The sphere's plasmon needs ε₁ near −3.5 and a small ε₂.", "From 2.98 eV to 3.13 eV, ε₁ is negative for one polarisation and positive for another, and that is the widest of several such stretches. But to count as hyperbolic it has to be larger in size than ε₂ in both, and no such range is 0.05 eV wide. Within that stretch it comes nearest at 3.06 eV, where ε is −0.23 + 24i along b and 0.23 + 24i nearly perpendicular to the bc plane.", "The remaining notes are on the crystal's structure and ground state.", "The crystal lies 11 meV per atom above another structure of this formula, one from OQMD in space group Pm-3m."]}, "run_times": {"this_property": ["r²SCAN single point with independent-particle optics (6 atoms, 768 k-points, 60 empty bands): 80 min on 4 vCPUs (AMD EPYC)."]}}